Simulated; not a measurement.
{"formula": "Pb3Ho2Sn3S12", "space_group": "Pmc2_1", "property": "effective masses", "method": {"name": "r²SCAN without spin–orbit coupling or phonons, as the bare bands' conductivity masses, averaged over each edge's carriers at 300 K", "program": "Our DFT code and BoltzTraP2 26.3.1", "known_error": "We have no test with 4f electrons in the core, and in our tests against HSE06 with spin–orbit coupling, r²SCAN's mean masses were 8% off for the electrons of 12 semiconductors and 13% off for the holes of nine, which were mostly too light."}, "notes": ["A carrier's mass is the harmonic mean over directions.", "The distance to the next band is the least at one k-point, among the states within 0.1 eV of the edge.", "Spin–orbit coupling on its heavy atoms can change the masses markedly.", "Real 4f levels, which are left out, can lie within the gap, and then take the place of a band edge.", "Coordinates of k are in the reciprocal axes of the conventional cell.", "The remaining notes are on the crystal's structure and ground state.", "Ho is calculated as trivalent, with its 4f electrons held in the core, so their moment and levels are left out. Its PAW file is pslibrary's, regenerated with an added f projector that was set by agreement with VASP.", "The ground state's values with spin–orbit coupling are our DFT code's without it, plus the changes that VASP finds in r²SCAN, since our DFT code can't add it with our PAW files that hold 4f electrons in the core."], "caution": "The crystal's structure or ground state is in some doubt; see the notes after the results.", "values": {"electron_mass_mₑ": 0.47, "electron_masses_by_direction_mₑ": {"along a": 0.37, "along c": 0.4, "along b": 0.87}, "electron_density_of_states_mass_mₑ": 0.55, "effective_density_of_conduction_states_at_300_K_per_cm3": 1e+19, "conduction_bottom_at": "Γ", "distance_to_the_next_conduction_band_eV": 0.38, "hole_mass_mₑ": 1.3, "hole_masses_by_direction_mₑ": {"along c": 0.84, "along a": 0.97, "along b": 14}, "hole_density_of_states_mass_mₑ": 2.1, "effective_density_of_valence_states_at_300_K_per_cm3": 7.9e+19, "valence_top_at": "zone-boundary point k = (0, 0.5, 0)", "distance_to_the_next_valence_band_eV": 0.0}, "structure": {"cell": {"a": 3.909, "b": 20.335, "c": 11.601}, "sites": [["Pb", "2a", 0, 0.0839, 0], ["Pb", "2a", 0, 0.2621, 0.1929], ["Pb", "2a", 0, 0.378, 0.5593], ["Ho", "2a", 0, 0.1069, 0.6182], ["Ho", "2a", 0, 0.4117, 0.933], ["Sn", "2b", 0.5, 0.0899, 0.3117], ["Sn", "2b", 0.5, 0.2495, 0.792], ["Sn", "2b", 0.5, 0.4294, 0.2814], ["S", "2a", 0, 0.0184, 0.2286], ["S", "2a", 0, 0.1597, 0.393], ["S", "2a", 0, 0.2434, 0.6406], ["S", "2a", 0, 0.2612, 0.936], ["S", "2a", 0, 0.4961, 0.2277], ["S", "2b", 0.5, 0.033, 0.5057], ["S", "2b", 0.5, 0.1252, 0.783], ["S", "2b", 0.5, 0.1585, 0.1302], ["S", "2b", 0.5, 0.3255, 0.3868], ["S", "2b", 0.5, 0.3634, 0.0938], ["S", "2b", 0.5, 0.3726, 0.7713], ["S", "2b", 0.5, 0.4915, 0.4709]], "relaxed_in": "r²SCAN", "starting_structure": "a calculated one from the Materials Project"}, "ground_state": {"method": "r²SCAN", "program": "our DFT code", "energy_above_hull_meV_per_atom": 8, "magnetic_order_without_4f_moments": "none"}, "notes_on_the_results": {"notes": ["The valence band comes within 0.02 eV of its top at Γ too.", "Two bands meet at the valence top, to within 5 meV.", "The remaining notes are on the crystal's structure and ground state.", "Spin–orbit coupling narrows the gap in r²SCAN little, if at all. In our tests on such compounds of Pb, Bi or Po, that gap was typically 20 to 30% narrower than HSE06's, which may itself be too wide."]}, "run_times": {"this_property": ["Our DFT code, r²SCAN single point with band energies, 6 runs (40 atoms, 10 k-points): from 27 s (bands at 20 k-points) to 6.0 min (bands at 320 k-points) on 16 vCPUs (AMD EPYC), summing to 18 min.", "Our DFT code, r²SCAN single point with band energies (40 atoms, 10 k-points, bands at 1 k-point): 48 s on 4 vCPUs (AMD EPYC).", "BoltzTraP2, band interpolation and Boltzmann transport (40 atoms, 9 bands, 428 irreducible k-points): 6 s on 4 vCPUs (AMD EPYC).", "Together these used 5.0 vCPU-hours."]}}